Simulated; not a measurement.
{"series": "Loss of Cl from MCl as a radical, in the gas", "what_changes": "the central atom, M", "about": "These values are gathered from the members' own records, and the series may have further members that aren't given here. A pair of members is compared in the methods that have both. The methods disagree on it if two put it in opposite orders, each by more than any stated margin, and it's otherwise too close to tell if one is within that margin. Signs are counted likewise. A percentage is null where the mean size is within the margin. Agreement between methods doesn't show that they're right.", "quantities": [{"quantity": "the reaction's enthalpy at 298 K, in kJ/mol", "methods_and_checks": [{"for": ["LiCl", "MgCl", "ZnCl", "CdCl", "BCl", "AlCl", "GaCl", "CCl", "SiCl", "GeCl", "SnCl", "PbCl", "NCl", "PCl", "AsCl", "SbCl", "BiCl", "SCl", "SeCl", "TeCl"], "about": "Single points, in Gaussian bases, on PBE0-D3(BJ) structures, with shared vibrational and spin–orbit terms. CCSD(T) is in a triple-zeta basis, with MP2's correction to quadruple zeta. A member may never have been made. The check that follows covers only the members that are marked as within it. On 36 measured main-group bond enthalpies (nearly all to H, halogens or alkyls, and none of them to Ga or In), ωB97M-V is off by a mean of 10 kJ/mol (3.1%), and passes the marks that were set beforehand."}, {"for": ["ScCl", "YCl", "LaCl", "TiCl", "ZrCl", "HfCl", "VCl", "NbCl", "TaCl", "CrCl", "MoCl", "WCl", "MnCl", "ReCl", "FeCl", "RuCl", "CoCl", "RhCl", "IrCl", "NiCl", "PdCl", "PtCl", "CuCl", "AgCl", "AuCl"], "about": "Single points, in Gaussian bases, on PBE0-D3(BJ) structures, with shared vibrational and spin–orbit terms. CCSD(T) is in a triple-zeta basis, with MP2's correction to quadruple zeta. A member may never have been made. The check that follows covers only the members that are marked as within it. On 30 measured transition metals' bond enthalpies (nearly all to F, Cl or methyl, and none of them to Zr or Hf), ωB97M-V is off by a mean of 18 kJ/mol (4.8%), and passes the marks that were set beforehand."}], "members": [{"member": "LiCl", "ωB97M-V": 471.3, "PBE0-D3(BJ)": 451.0, "r²SCAN-D4": 461.1, "ωB97M(2)": 458.1, "CCSD(T)": 460.8}, {"member": "MgCl", "ωB97M-V": 299.9, "PBE0-D3(BJ)": 322.9, "r²SCAN-D4": 345.2, "ωB97M(2)": 310.5, "CCSD(T)": 305.6}, {"member": "ScCl", "note": "In ωB97M-V, ScCl is a mixture of spins (⟨S²⟩ is 0.41, against 0.00 for a pure singlet), and its energy isn't corrected for that. The methods disagree on the spin of ScCl: the triplet is lower in PBE0-D3(BJ) and r²SCAN-D4 and ωB97M(2). Every value is for the singlet. The DFT code warned of Sc in CCSD(T) (reference not lowest), so that method's value is less sure.", "ωB97M-V": 439.8, "PBE0-D3(BJ)": 451.8, "r²SCAN-D4": 481.0, "ωB97M(2)": 427.7, "CCSD(T)": 437.5}, {"member": "YCl", "note": "The DFT code warned of Y in CCSD(T) (reference not lowest), so that method's value is less sure.", "ωB97M-V": 509.4, "PBE0-D3(BJ)": 503.0, "r²SCAN-D4": 508.8, "ωB97M(2)": 512.3, "CCSD(T)": 509.7}, {"member": "LaCl", "note": "In ωB97M-V, LaCl is a mixture of spins (⟨S²⟩ is 0.36, against 0.00 for a pure singlet), and its energy isn't corrected for that. The methods disagree on the spin of LaCl: the triplet is lower in PBE0-D3(BJ) and r²SCAN-D4. Every value is for the singlet. In ωB97M-V, La is a mixture of spins (⟨S²⟩ is 0.86, against 0.75 for a pure doublet), and its energy isn't corrected for that. La has a degenerate ground state, whose spin–orbit lowering (about 10 kJ/mol to first order) is treated only roughly, and may be missed in part or wholly. Every method shares that error. The methods disagree on the spin of La: the quartet is lower in r²SCAN-D4. Every value is for the doublet.", "ωB97M-V": 504.1, "PBE0-D3(BJ)": 501.5, "r²SCAN-D4": 507.6, "ωB97M(2)": 494.9, "CCSD(T)": 487.8}, {"member": "TiCl", "note": "It's within the check. The methods disagree on the spin of Ti: the quintet is lower in r²SCAN-D4. Every value is for the triplet.", "ωB97M-V": 424.0, "PBE0-D3(BJ)": 460.0, "r²SCAN-D4": 492.9, "ωB97M(2)": 416.5, "CCSD(T)": 407.5}, {"member": "ZrCl", "note": "ZrCl has a degenerate ground state, whose spin–orbit lowering (about 7 kJ/mol to first order) is treated only roughly, and may be missed in part or wholly. Every method shares that error. In ωB97M-V the broken-symmetry doublet (a mixture of spins, with ⟨S²⟩ = 0.90 in ωB97M-V) of ZrCl is only 1 kJ/mol higher, which is too little to be sure of its spin. Zr has a degenerate ground state, whose spin–orbit lowering (about 9 kJ/mol to first order) is treated only roughly, and may be missed in part or wholly. Every method shares that error. The methods disagree on the spin of Zr: the quintet is lower in PBE0-D3(BJ) and r²SCAN-D4. Every value is for the triplet.", "ωB97M-V": 454.7, "PBE0-D3(BJ)": 487.9, "r²SCAN-D4": 496.4, "ωB97M(2)": 452.6, "CCSD(T)": 433.9}, {"member": "HfCl", "note": "HfCl has a degenerate ground state, whose spin–orbit lowering (about 17 kJ/mol to first order) is treated only roughly, and may be missed in part or wholly. Every method shares that error. Hf has a degenerate ground state, whose spin–orbit lowering (about 37 kJ/mol to first order) is treated only roughly, and may be missed in part or wholly. Every method shares that error. Its own record has more doubts.", "ωB97M-V": 470.3, "PBE0-D3(BJ)": 468.2, "r²SCAN-D4": 475.3, "ωB97M(2)": 472.8, "CCSD(T)": 472.5}, {"member": "VCl", "note": "It's within the check. The methods disagree on the spin of V: the sextet is lower in PBE0-D3(BJ) and r²SCAN-D4. Every value is for the quartet. CCSD(T) is unsure for VCl, whose T1 diagnostic is 0.054.", "ωB97M-V": 418.7, "PBE0-D3(BJ)": 457.5, "r²SCAN-D4": 481.0, "ωB97M(2)": 413.8, "CCSD(T)": 402.0}, {"member": "NbCl", "note": "Nb has a degenerate ground state, whose spin–orbit lowering (about 8 kJ/mol to first order) is treated only roughly, and may be missed in part or wholly. Every method shares that error.", "ωB97M-V": 437.1, "PBE0-D3(BJ)": 429.8, "r²SCAN-D4": 434.5, "ωB97M(2)": 439.0, "CCSD(T)": 431.7}, {"member": "TaCl", "note": "It's within the check. TaCl has a degenerate ground state, whose spin–orbit lowering (about 33 kJ/mol to first order) is treated only roughly, and may be missed in part or wholly. Every method shares that error. The methods disagree on the spin of TaCl: the quintet is lower in PBE0-D3(BJ) and r²SCAN-D4. Every value is for the triplet. Ta has a degenerate ground state, whose spin–orbit lowering (about 47 kJ/mol to first order) is treated only roughly, and may be missed in part or wholly. Every method shares that error. CCSD(T) is unsure for TaCl, whose T1 diagnostic is 0.057. The DFT code warned of TaCl in CCSD(T) (reference not lowest), so that method's value is less sure. Its own record has more doubts.", "ωB97M-V": 403.1, "PBE0-D3(BJ)": 412.9, "r²SCAN-D4": 439.6, "ωB97M(2)": 406.9, "CCSD(T)": 401.1}, {"member": "CrCl", "note": "It's within the check. CCSD(T) is unsure for CrCl, whose T1 diagnostic is 0.110.", "ωB97M-V": 382.8, "PBE0-D3(BJ)": 368.3, "r²SCAN-D4": 376.2, "ωB97M(2)": 381.3, "CCSD(T)": 370.1}, {"member": "MoCl", "note": "It's within the check.", "ωB97M-V": 376.4, "PBE0-D3(BJ)": 366.5, "r²SCAN-D4": 368.3, "ωB97M(2)": 371.9, "CCSD(T)": 360.3}, {"member": "WCl", "note": "It's within the check. In ωB97M-V the quintet of W is only 12 kJ/mol higher, which is too little to be sure of its spin.", "ωB97M-V": 413.1, "PBE0-D3(BJ)": 404.4, "r²SCAN-D4": 409.9, "ωB97M(2)": 416.1, "CCSD(T)": 398.6}, {"member": "MnCl", "note": "It's within the check.", "ωB97M-V": 327.8, "PBE0-D3(BJ)": 368.2, "r²SCAN-D4": 399.7, "ωB97M(2)": 347.8, "CCSD(T)": 333.4}, {"member": "ReCl", "note": "It's within the check. The methods disagree on the spin of ReCl: the septet is lower in PBE0-D3(BJ) and r²SCAN-D4 and ωB97M(2). Every value is for the quintet.", "ωB97M-V": 302.7, "PBE0-D3(BJ)": 315.4, "r²SCAN-D4": 329.0, "ωB97M(2)": 305.8, "CCSD(T)": 284.9}, {"member": "FeCl", "note": "It's within the check. ωB97M-V's reaction energy is 51 kJ/mol above CCSD(T)'s 294 (both electronic), so the main value is unsure. In ωB97M-V, FeCl is a mixture of spins (⟨S²⟩ is 4.06, against 3.75 for a pure quartet), and its energy isn't corrected for that. The methods disagree on the spin of FeCl: the sextet is lower in PBE0-D3(BJ) and r²SCAN-D4 and ωB97M(2). Every value is for the quartet. CCSD(T) is unsure for FeCl, whose T1 diagnostic is 0.131.", "ωB97M-V": 341.1, "PBE0-D3(BJ)": 343.6, "r²SCAN-D4": 370.2, "ωB97M(2)": 342.6, "CCSD(T)": 290.2}, {"member": "RuCl", "note": "ωB97M-V's reaction energy is 30 kJ/mol above CCSD(T)'s 343 (both electronic), so the main value is unsure. RuCl has a degenerate ground state, whose spin–orbit lowering (about 17 kJ/mol to first order) is treated only roughly, and may be missed in part or wholly. Every method shares that error. Ru has a degenerate ground state, whose spin–orbit lowering (about 17 kJ/mol to first order) is treated only roughly, and may be missed in part or wholly. Every method shares that error. The DFT code warned of RuCl in CCSD(T) (reference not lowest), so that method's value is less sure.", "ωB97M-V": 370.2, "PBE0-D3(BJ)": 346.4, "r²SCAN-D4": 352.8, "ωB97M(2)": 348.9, "CCSD(T)": 340.0}, {"member": "CoCl", "note": "It's within the check. ωB97M-V's reaction energy is 32 kJ/mol above CCSD(T)'s 322 (both electronic), so the main value is unsure. CCSD(T) is unsure for CoCl, whose T1 diagnostic is 0.065.", "ωB97M-V": 349.8, "PBE0-D3(BJ)": 353.1, "r²SCAN-D4": 381.0, "ωB97M(2)": 361.0, "CCSD(T)": 317.6}, {"member": "RhCl", "note": "RhCl has a degenerate ground state, whose spin–orbit lowering (about 14 kJ/mol to first order) is treated only roughly, and may be missed in part or wholly. Every method shares that error. In ωB97M-V, Rh is a mixture of spins (⟨S²⟩ is 0.85, against 0.75 for a pure doublet), and its energy isn't corrected for that. Rh has a degenerate ground state, whose spin–orbit lowering (about 13 kJ/mol to first order) is treated only roughly, and may be missed in part or wholly. Every method shares that error. The methods disagree on the spin of Rh: the quartet is lower in PBE0-D3(BJ) and r²SCAN-D4 and ωB97M(2). Every value is for the doublet. The DFT code warned of Rh in CCSD(T) (excited root, other roots), so that method's value is less sure.", "ωB97M-V": 363.0, "PBE0-D3(BJ)": 374.1, "r²SCAN-D4": 388.7, "ωB97M(2)": 371.5, "CCSD(T)": 381.6}, {"member": "IrCl", "note": "IrCl has a degenerate ground state, whose spin–orbit lowering (about 63 kJ/mol to first order) is treated only roughly, and may be missed in part or wholly. Every method shares that error. Ir has a degenerate ground state, whose spin–orbit lowering (about 64 kJ/mol to first order) is treated only roughly, and may be missed in part or wholly. Every method shares that error.", "ωB97M-V": 339.4, "PBE0-D3(BJ)": 339.8, "r²SCAN-D4": 355.8, "ωB97M(2)": 337.6, "CCSD(T)": 314.7}, {"member": "NiCl", "note": "It's within the check. ωB97M-V's reaction energy is 32 kJ/mol above CCSD(T)'s 344 (both electronic), so the main value is unsure. The methods disagree on the spin of Ni: the broken-symmetry singlet (a mixture of spins, with ⟨S²⟩ = 1.00 in ωB97M-V) is lower in ωB97M(2). Every value is for the triplet. CCSD(T) is unsure for NiCl, whose T1 diagnostic is 0.046.", "ωB97M-V": 374.0, "PBE0-D3(BJ)": 365.7, "r²SCAN-D4": 371.8, "ωB97M(2)": 399.7, "CCSD(T)": 341.6}, {"member": "PdCl", "ωB97M-V": 273.1, "PBE0-D3(BJ)": 290.0, "r²SCAN-D4": 314.3, "ωB97M(2)": 274.2, "CCSD(T)": 274.8}, {"member": "PtCl", "note": "PtCl has a degenerate ground state, whose spin–orbit lowering (about 22 kJ/mol to first order) is treated only roughly, and may be missed in part or wholly. Every method shares that error. Pt has a degenerate ground state, whose spin–orbit lowering (about 50 kJ/mol to first order) is treated only roughly, and may be missed in part or wholly. Every method shares that error. In ωB97M-V the broken-symmetry singlet (a mixture of spins, with ⟨S²⟩ = 0.64 in ωB97M-V) of Pt is only 10 kJ/mol higher, which is too little to be sure of its spin. The DFT code warned of PtCl in CCSD(T) (reference not lowest), so that method's value is less sure. Its own record has more doubts.", "ωB97M-V": 295.8, "PBE0-D3(BJ)": 294.2, "r²SCAN-D4": 317.5, "ωB97M(2)": 293.0, "CCSD(T)": 289.4}, {"member": "CuCl", "note": "It's within the check. The DFT code warned of Cu in CCSD(T) (reference not lowest), so that method's value is less sure.", "ωB97M-V": 374.9, "PBE0-D3(BJ)": 357.9, "r²SCAN-D4": 372.9, "ωB97M(2)": 366.8, "CCSD(T)": 363.9}, {"member": "AgCl", "note": "It's within the check.", "ωB97M-V": 326.7, "PBE0-D3(BJ)": 305.4, "r²SCAN-D4": 313.1, "ωB97M(2)": 310.5, "CCSD(T)": 303.4}, {"member": "AuCl", "ωB97M-V": 290.7, "PBE0-D3(BJ)": 285.9, "r²SCAN-D4": 299.8, "ωB97M(2)": 286.5, "CCSD(T)": 280.7}, {"member": "ZnCl", "note": "It's within the check.", "ωB97M-V": 210.5, "PBE0-D3(BJ)": 220.7, "r²SCAN-D4": 233.6, "ωB97M(2)": 210.1, "CCSD(T)": 201.5}, {"member": "CdCl", "note": "It's within the check. ωB97M-V's reaction energy is 27 kJ/mol above CCSD(T)'s 175 (both electronic), so the main value is unsure.", "ωB97M-V": 199.2, "PBE0-D3(BJ)": 199.9, "r²SCAN-D4": 211.3, "ωB97M(2)": 188.7, "CCSD(T)": 172.2}, {"member": "BCl", "ωB97M-V": 520.0, "PBE0-D3(BJ)": 510.9, "r²SCAN-D4": 511.6, "ωB97M(2)": 512.6, "CCSD(T)": 500.6}, {"member": "AlCl", "ωB97M-V": 516.8, "PBE0-D3(BJ)": 497.5, "r²SCAN-D4": 501.5, "ωB97M(2)": 508.2, "CCSD(T)": 496.8}, {"member": "GaCl", "ωB97M-V": 461.0, "PBE0-D3(BJ)": 458.6, "r²SCAN-D4": 465.5, "ωB97M(2)": 460.6, "CCSD(T)": 453.9}, {"member": "CCl", "note": "It's within the check.", "ωB97M-V": 408.3, "PBE0-D3(BJ)": 420.6, "r²SCAN-D4": 419.6, "ωB97M(2)": 396.7, "CCSD(T)": 391.7}, {"member": "SiCl", "note": "It's within the check.", "ωB97M-V": 434.1, "PBE0-D3(BJ)": 429.4, "r²SCAN-D4": 432.0, "ωB97M(2)": 421.6, "CCSD(T)": 413.7}, {"member": "GeCl", "note": "It's within the check.", "ωB97M-V": 390.0, "PBE0-D3(BJ)": 392.7, "r²SCAN-D4": 399.6, "ωB97M(2)": 386.6, "CCSD(T)": 377.5}, {"member": "SnCl", "note": "It's within the check. SnCl has a degenerate ground state, whose spin–orbit lowering (about 13 kJ/mol to first order) is treated only roughly, and may be missed in part or wholly. Every method shares that error. Sn has a degenerate ground state, whose spin–orbit lowering (about 31 kJ/mol to first order) is treated only roughly, and may be missed in part or wholly. Every method shares that error.", "ωB97M-V": 365.4, "PBE0-D3(BJ)": 366.0, "r²SCAN-D4": 372.2, "ωB97M(2)": 361.0, "CCSD(T)": 353.0}, {"member": "PbCl", "note": "It's within the check. PbCl has a degenerate ground state, whose spin–orbit lowering (about 40 kJ/mol to first order) is treated only roughly, and may be missed in part or wholly. Every method shares that error. Pb has a degenerate ground state, whose spin–orbit lowering (about 110 kJ/mol to first order) is treated only roughly, and may be missed in part or wholly. Every method shares that error.", "ωB97M-V": 309.6, "PBE0-D3(BJ)": 310.9, "r²SCAN-D4": 316.1, "ωB97M(2)": 304.8, "CCSD(T)": 298.9}, {"member": "NCl", "note": "ωB97M-V's reaction energy is 26 kJ/mol above CCSD(T)'s 257 (both electronic), so the main value is unsure.", "ωB97M-V": 277.6, "PBE0-D3(BJ)": 293.7, "r²SCAN-D4": 294.8, "ωB97M(2)": 259.3, "CCSD(T)": 251.8}, {"member": "PCl", "note": "It's within the check. ωB97M-V's reaction energy is 29 kJ/mol above CCSD(T)'s 311 (both electronic), so the main value is unsure.", "ωB97M-V": 335.5, "PBE0-D3(BJ)": 339.4, "r²SCAN-D4": 342.2, "ωB97M(2)": 317.0, "CCSD(T)": 307.0}, {"member": "AsCl", "note": "It's within the check.", "ωB97M-V": 309.5, "PBE0-D3(BJ)": 315.2, "r²SCAN-D4": 320.6, "ωB97M(2)": 302.1, "CCSD(T)": 287.4}, {"member": "SbCl", "note": "It's within the check.", "ωB97M-V": 308.2, "PBE0-D3(BJ)": 310.6, "r²SCAN-D4": 314.3, "ωB97M(2)": 300.1, "CCSD(T)": 287.5}, {"member": "BiCl", "note": "BiCl has a degenerate ground state, whose spin–orbit lowering (about 32 kJ/mol to first order) is treated only roughly, and may be missed in part or wholly. Every method shares that error.", "ωB97M-V": 299.1, "PBE0-D3(BJ)": 301.2, "r²SCAN-D4": 302.7, "ωB97M(2)": 291.0, "CCSD(T)": 280.5}, {"member": "SCl", "ωB97M-V": 292.0, "PBE0-D3(BJ)": 295.1, "r²SCAN-D4": 298.2, "ωB97M(2)": 277.5, "CCSD(T)": 267.8}, {"member": "SeCl", "note": "It's within the check.", "ωB97M-V": 264.6, "PBE0-D3(BJ)": 273.9, "r²SCAN-D4": 276.3, "ωB97M(2)": 261.6, "CCSD(T)": 249.9}, {"member": "TeCl", "note": "It's within the check. TeCl has a degenerate ground state, whose spin–orbit lowering (about 22 kJ/mol to first order) is treated only roughly, and may be missed in part or wholly. Every method shares that error. Te has a degenerate ground state, whose spin–orbit lowering (about 27 kJ/mol to first order) is treated only roughly, and may be missed in part or wholly. Every method shares that error.", "ωB97M-V": 262.6, "PBE0-D3(BJ)": 269.4, "r²SCAN-D4": 268.9, "ωB97M(2)": 259.3, "CCSD(T)": 249.5}], "agreement": {"margin": 4.0, "all methods": {"on_each_member's_sign": {"agree": 45, "disagree": 0}, "on_each_pair's_order": {"agree": 852, "disagree": 86, "too_close_to_tell": 52}}, "PBE0-D3(BJ) against ωB97M-V": {"on_each_member's_sign": {"agree": 45, "disagree": 0}, "on_each_pair's_order": {"agree": 907, "disagree": 41, "too_close_to_tell": 42}, "mean_difference": 2.96, "mean_absolute_difference_as_percent_of_the_mean_size": 3.0, "mean_absolute_difference_in_changes_between_members_as_percent_of_their_mean_size": 17.9}, "r²SCAN-D4 against ωB97M-V": {"on_each_member's_sign": {"agree": 45, "disagree": 0}, "on_each_pair's_order": {"agree": 877, "disagree": 63, "too_close_to_tell": 50}, "mean_difference": 13.9, "mean_absolute_difference_as_percent_of_the_mean_size": 4.9, "mean_absolute_difference_in_changes_between_members_as_percent_of_their_mean_size": 25.3}, "ωB97M(2) against ωB97M-V": {"on_each_member's_sign": {"agree": 45, "disagree": 0}, "on_each_pair's_order": {"agree": 937, "disagree": 16, "too_close_to_tell": 37}, "mean_difference": -3.53, "mean_absolute_difference_as_percent_of_the_mean_size": 2.1, "mean_absolute_difference_in_changes_between_members_as_percent_of_their_mean_size": 11.0}, "CCSD(T) against ωB97M-V": {"on_each_member's_sign": {"agree": 45, "disagree": 0}, "on_each_pair's_order": {"agree": 924, "disagree": 25, "too_close_to_tell": 41}, "mean_difference": -14.7, "mean_absolute_difference_as_percent_of_the_mean_size": 4.4, "mean_absolute_difference_in_changes_between_members_as_percent_of_their_mean_size": 14.4}}}, {"quantity": "the length of the bond that breaks, in Å", "methods_and_checks": ["Relaxed in PBE0-D3(BJ), in the DFT code. On 33 measured gas-phase bond lengths, PBE0-D3(BJ) is off by a mean of 0.009 Å (0.5%), and passes the marks that were set beforehand."], "members": [{"member": "LiCl", "PBE0-D3(BJ)": 2.022}, {"member": "MgCl", "PBE0-D3(BJ)": 2.211}, {"member": "ScCl", "PBE0-D3(BJ)": 2.251}, {"member": "YCl", "PBE0-D3(BJ)": 2.382}, {"member": "LaCl", "PBE0-D3(BJ)": 2.512}, {"member": "TiCl", "PBE0-D3(BJ)": 2.249}, {"member": "ZrCl", "PBE0-D3(BJ)": 2.345}, {"member": "HfCl", "PBE0-D3(BJ)": 2.286}, {"member": "VCl", "PBE0-D3(BJ)": 2.205}, {"member": "NbCl", "PBE0-D3(BJ)": 2.289}, {"member": "TaCl", "PBE0-D3(BJ)": 2.248}, {"member": "CrCl", "PBE0-D3(BJ)": 2.191}, {"member": "MoCl", "PBE0-D3(BJ)": 2.288}, {"member": "WCl", "PBE0-D3(BJ)": 2.264}, {"member": "MnCl", "PBE0-D3(BJ)": 2.233}, {"member": "ReCl", "PBE0-D3(BJ)": 2.178}, {"member": "FeCl", "PBE0-D3(BJ)": 2.105}, {"member": "RuCl", "PBE0-D3(BJ)": 2.254}, {"member": "CoCl", "PBE0-D3(BJ)": 2.074}, {"member": "RhCl", "PBE0-D3(BJ)": 2.256}, {"member": "IrCl", "PBE0-D3(BJ)": 2.146}, {"member": "NiCl", "PBE0-D3(BJ)": 2.056}, {"member": "PdCl", "PBE0-D3(BJ)": 2.232}, {"member": "PtCl", "PBE0-D3(BJ)": 2.141}, {"member": "CuCl", "PBE0-D3(BJ)": 2.05}, {"member": "AgCl", "PBE0-D3(BJ)": 2.289}, {"member": "AuCl", "PBE0-D3(BJ)": 2.212}, {"member": "ZnCl", "PBE0-D3(BJ)": 2.141}, {"member": "CdCl", "PBE0-D3(BJ)": 2.355}, {"member": "BCl", "PBE0-D3(BJ)": 1.717}, {"member": "AlCl", "PBE0-D3(BJ)": 2.147}, {"member": "GaCl", "PBE0-D3(BJ)": 2.215}, {"member": "CCl", "PBE0-D3(BJ)": 1.644}, {"member": "SiCl", "PBE0-D3(BJ)": 2.068}, {"member": "GeCl", "PBE0-D3(BJ)": 2.172}, {"member": "SnCl", "PBE0-D3(BJ)": 2.369}, {"member": "PbCl", "PBE0-D3(BJ)": 2.46}, {"member": "NCl", "PBE0-D3(BJ)": 1.604}, {"member": "PCl", "PBE0-D3(BJ)": 2.015}, {"member": "AsCl", "PBE0-D3(BJ)": 2.145}, {"member": "SbCl", "PBE0-D3(BJ)": 2.338}, {"member": "BiCl", "PBE0-D3(BJ)": 2.432}, {"member": "SCl", "PBE0-D3(BJ)": 1.97}, {"member": "SeCl", "PBE0-D3(BJ)": 2.117}, {"member": "TeCl", "PBE0-D3(BJ)": 2.31}]}]}